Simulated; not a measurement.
{"formula": "Tl2PuBrCl4", "space_group": "R-3m", "property": "effective masses", "method": {"name": "r²SCAN+rVV10 without spin–orbit coupling or phonons, as the bare bands' conductivity masses, averaged over each edge's carriers at 300 K", "program": "The DFT code and BoltzTraP2 26.3.1"}, "notes": ["A carrier's mass is the harmonic mean over directions.", "The distance to the next band is the least at one k-point, among the states within 0.1 eV of the edge.", "Spin–orbit coupling splits a degenerate valence top, and can make the holes' density-of-states mass lighter.", "The moments are held in their order, which a real crystal may have lost at 300 K. Another order, even of nearly the same energy, can halve or double a heavy mass.", "Values are capped at 50 mₑ. A heavier mass is only rough, and the interpolation's noise can make it far too light.", "In reality an actinide's 5f bands are much changed by spin–orbit coupling and by correlation, which are left out, so the figures for any edge that is made of them are only a rough guide.", "The remaining notes are on the crystal's structure and ground state.", "A partly filled 5f shell has several states in r²SCAN, and a calculation can end in one that is up to 0.1 eV per atom above the lowest, with another gap and another ranking of the magnetic orders.", "r²SCAN+rVV10 can choose the wrong magnetic order, or give one to a crystal that really has none."], "caution": "Some of these results are doubtful; see the notes after them.", "values": {"electron_mass_mₑ": 25, "electron_masses_by_direction_mₑ": {"in the ab plane": 16, "along c": "over 50"}, "electron_density_of_states_mass_mₑ": 11, "effective_density_of_conduction_states_at_300_K_per_cm3": 9.1e+20, "distance_to_the_next_conduction_band_of_its_spin_eV": 0.17, "hole_mass_mₑ": 5.2, "hole_masses_by_direction_mₑ": {"in the ab plane": 3.5, "along c": "over 50"}, "hole_density_of_states_mass_mₑ": 5.0, "effective_density_of_valence_states_at_300_K_per_cm3": 2.8e+20, "distance_to_the_next_valence_band_of_its_spin_eV": 0.0}, "structure": {"cell": {"a": 4.891, "c": 35.386}, "sites": [["Tl", "6c", 0, 0, 0.2161], ["Pu", "3a", 0, 0, 0], ["Br", "3b", 0, 0, 0.5], ["Cl", "6c", 0, 0, 0.0765], ["Cl", "6c", 0, 0, 0.3532]], "relaxed_in": "r²SCAN+rVV10", "starting_structure": "a calculated one from the Alexandria database"}, "ground_state": {"method": "r²SCAN+rVV10", "program": "dft", "energy_above_hull_meV_per_atom": 59, "magnetic_order": "antiferromagnetic", "kind_of_order_is_decided_in_this_method": false}, "notes_on_the_results": {"notes": ["Electrons: 16.4 mₑ in the ab plane and over 100000 along c, with a harmonic mean of 24.6. Their density-of-states mass, with all bands and valleys, is 10.9 mₑ. At the edge's own wavevector, the next band of its spin lies 0.49 eV higher. Among the states within 0.1 eV of the edge, that vertical distance falls to about 0.17 eV.", "Holes: 3.47 mₑ in the ab plane and over 100000 along c, with a harmonic mean of 5.20. Their density-of-states mass, with all bands and valleys, is 4.95 mₑ. Two bands of one spin meet at the edge, to within 5 meV.", "The gap of these bands, 0.93 eV, is well under HSE06's, 2.87, so their edges may be other states than the real ones, or have other shapes.", "The magnetic cell is twice as large as the crystal's primitive cell. That folds the bands, so the next band can be the same one, brought from another wavevector.", "The remaining notes are on the crystal's structure and ground state.", "The crystal's relaxation began in space group C2/m with 8 atoms in the primitive cell, and ended within 0.03 Å of the higher symmetry of space group R-3m.", "The crystal's strongest bonds, judged by their lengths, formed layers before its relaxation, and now form a three-dimensional network.", "The ground state's moments on plutonium are the spins alone, without the orbital moments that spin–orbit coupling brings. The real moments on plutonium, and their order, may be quite different, or they may vanish.", "r²SCAN puts the filled 5f levels of plutonium too high and the empty ones too low, so the real gap may be much wider than r²SCAN's, as it was by 1.5 to 2 eV in our tests of three dioxides. The ground state leaves out spin–orbit coupling, which may narrow or close its gap."], "on_the_method": {"known_error": "We have no test on magnets or on bands as narrow as its electrons' and holes', whose masses depend strongly on the functional, and whose real carriers often hop as small polarons."}}, "run_times": {"this_property": ["r²SCAN+rVV10 single point with band energies, 5 runs (16 atoms, 96 k-points, spin-polarised): from 3.7 min (bands at 1 k-point) to 5.8 min (bands at 320 k-points) on 16 vCPUs (Intel Xeon), summing to 23 min.", "BoltzTraP2, band interpolation and Boltzmann transport (16 atoms, 10 bands, 66 irreducible k-points): 5 s on 4 vCPUs (AMD EPYC).", "Together these used 6.2 vCPU-hours."]}}